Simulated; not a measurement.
{"formula": "Ca2CoO4", "space_group": "Immm", "property": "plasma frequency and Fermi velocity", "method": {"name": "r²SCAN+U (U = 2.3 eV on Co)", "program": "The DFT code and BoltzTraP2 26.3.1", "known_error": "In our tests on 28 metals, its plasma frequencies missed the measured ones by 13% in the median and were mostly too high, most of all in the magnets Fe and FeSn, at 1.7 and 2.6 times the measured."}, "notes": ["BoltzTraP2 interpolated the bands from 2063 irreducible k-points. The sums over the Fermi surface are at 300 K, without spin–orbit coupling. The plasma frequency is Drude's, unscreened. All electrons are taken to have one mean free path λ, which isn't calculated. Correlations that make electrons heavier are left out.", "These figures depend on the U, and this method can leave a real Mott insulator metallic.", "These are the figures of the magnetic order that is given, and can change much with that order.", "The remaining notes are on the crystal's structure and ground state.", "r²SCAN+U can choose the wrong magnetic order, or give one to a crystal that really has none.", "With a U, an order of the d orbitals can distort a crystal far more than it really does."], "caution": "Some of these results are doubtful; see the notes after them.", "values": {"plasma_frequency_eV": 1.96, "rms_fermi_velocity_1e5_m_per_s": 2.57, "resistivity_times_mean_free_path_1e-16_ohm_m2": 48.6, "lowest_plasma_frequency_eV": 0.42, "highest_plasma_frequency_eV": 3.31, "resistivity_times_mean_free_path_along_best_axis_1e-16_ohm_m2": 19.3, "resistivity_times_mean_free_path_along_worst_axis_1e-16_ohm_m2": 268}, "structure": {"cell": {"a": 3.671, "b": 3.715, "c": 11.67}, "sites": [["Ca", "4i", 0, 0, 0.3574], ["Co", "2a", 0, 0, 0], ["O", "2b", 0, 0.5, 0.5], ["O", "2d", 0.5, 0, 0.5], ["O", "4i", 0, 0, 0.1622]], "relaxed_in": "r²SCAN+U (U = 2.3 eV on Co)", "starting_structure": "a calculated one from the Alexandria database"}, "ground_state": {"method": "r²SCAN+U", "program": "dft", "energy_above_hull_meV_per_atom": 76, "magnetic_order": "antiferromagnetic", "kind_of_order_is_decided_in_this_method": false}, "notes_on_the_results": {"notes": ["The plasma frequency is 3.31 eV along b, 0.64 along a and 0.42 along c, with a root mean square of 1.96. On their own k-mesh, these sums have 0.25 states per eV and atom at the Fermi level.", "The resistivity times λ is 19.3 × 10⁻¹⁶ Ω m² along b, 164 along a and 268 along c, with a harmonic mean of 48.6.", "Its free electrons move almost only along one direction. Such a metal often opens a gap by a Peierls distortion, which needs a larger cell or less symmetry than the relaxation allows.", "The remaining notes are on the crystal's structure and ground state.", "The crystal's structure is within 0.1 Å of space group I4/mmm.", "The crystal's relaxation began in space group I4/mmm with 7 atoms in the primitive cell, and didn't keep that symmetry.", "Another structure of this formula, one built by analogy with a form of Ca₂MnO₄, in space group I4_1/acd, lies 26 meV per atom below the crystal.", "The magnetic order is undecided, since the lowest states are too close to rank with confidence.", "The crystal comes out as a metal with its U, which suits insulators: a U favours moments, and an order of charges or orbitals that would open a gap can be missed."]}, "run_times": {"this_property": ["r²SCAN+U single point with band energies, 7 runs (14 atoms, 546 k-points, spin-polarised): from 41 s (bands at 320 k-points) to 71 s (bands at 722 k-points) on 16 vCPUs, summing to 6.2 min.", "BoltzTraP2, band interpolation and Boltzmann transport, 3 runs (14 atoms, 12 bands): from 5 s (266 irreducible k-points) to 21 s (2,063 irreducible k-points) on 4 vCPUs (AMD EPYC), summing to 32 s.", "Together these used 1.7 vCPU-hours."]}}